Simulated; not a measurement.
{"formula": "MoO2IBr", "space_group": "Cc", "property": "refractive index and optical absorption", "method": {"name": "r²SCAN+rVV10 by independent particles, moved to HSE06's gap, without excitons, local fields, phonons or spin–orbit coupling", "program": "dft", "known_error": "In our tests on 54 crystals with direct gaps over 1.2 eV, it missed the refractive index measured below the gap by 3% on average, while Abbe numbers were about a quarter too high, and absorption near the edge was often only half the measured."}, "notes": ["Local fields would lower the index and the absorption most for light polarised perpendicular to its layers. In our tests on four layered semiconductors, that index less the one within the layers was 0.2 to 0.6 too high, so a large birefringence may be half the real one, and a small one many times too small or of the wrong sign. If p, d or f levels of I form a band edge, spin–orbit coupling mixes them, which can brighten a weak or forbidden transition, though not one that parity forbids, and can shrink the spread between polarisations.", "The onsets share the error of HSE06's gap. We have no test on such crystals, and in our tests on other compounds of early transition metals HSE06 was usually wider than the measured gap, mostly an edge of absorption, by 0.4 to 1.0 eV.", "The remaining notes are on the crystal's structure and ground state.", "With spin–orbit coupling a gap in r²SCAN+rVV10 is usually too narrow, so it needn't be nearer the real one than the gap without."], "caution": "Some of these results are doubtful; see the notes after them.", "values": {"refractive_index_at_long_wavelengths": 3.36, "electronic_permittivity": 11.3, "refractive_index_at_589_nm": 2.62, "refractive_index_at_589_nm_by_polarisation": {"along c": 2.85, "perpendicular to the bc plane": 2.83, "along b": 2.85}, "birefringence_at_long_wavelengths": 1.47, "birefringence_at_589_nm": 0.022, "abbe_number": null, "onset_of_direct_absorption_at_1_per_μm_eV": 1.06, "onset_above_band_gap_eV": 0.2, "onset_of_direct_absorption_at_10_per_μm_eV": 1.14, "direct_absorption_at_589_nm_per_μm": 50, "efficiency_of_an_ideal_solar_cell_0.5_μm_thick_by_direct_absorption_percent": 23.8}, "structure": {"cell": {"a": 16.358, "b": 4.004, "c": 7.36, "beta": 102.98}, "sites": [["Mo", "4a", 0, 0.0895, 0], ["O", "4a", 0.0011, 0.4846, 0.5005], ["O", "4a", 0.0008, 0.0001, 0.2503], ["I", "4a", 0.1681, -0.0049, 0.5838], ["Br", "4a", 0.3461, 0.4982, 0.923]], "relaxed_in": "r²SCAN+rVV10", "starting_structure": "a calculated one from the Open Quantum Materials Database"}, "ground_state": {"method": "r²SCAN+rVV10", "program": "dft", "energy_above_hull_meV_per_atom": 23, "magnetic_order": "none"}, "notes_on_the_results": {"notes": ["Every transition is moved up by 0.38 eV, which makes the least direct gap 1.01 eV, as in HSE06. The band gap in HSE06 is 0.86 eV, and without phonons nothing is absorbed between the two.", "The transition across r²SCAN+rVV10's least direct gap, at Γ, is weak: its Kane energy 2|p|²/m is 0.01 eV, as a mean over polarisations. The first transition at that point whose mean Kane energy is 1 eV or more lies 2.98 eV higher.", "Some polarisation reaches 1 per μm at 1.05 eV, and at 1.35 eV all of them do, a spread of 0.30 eV. The first polarisation lies perpendicular to the bc plane and the last along b, 90° apart.", "Up to 8 eV, the mean ε₂, smoothed by 0.1 eV, has peaks of 16 at 1.5 eV, 11 at 2.1 eV, 5.1 at 5.7 eV and 3.2 at 7.0 eV.", "Light of 589 nm lies above the direct gap, so the index there is the real part of a complex one, which we haven't tested and which can change fast with the wavelength. The mean index doesn't rise from 656 nm to 486, where it is 2.60 and 1.68, so it has no Abbe number.", "Sunlight (AM1.5G) offers 52.2 mA/cm² above the band gap of 0.86 eV, of which a film 500 nm thick on a mirror, with no reflection at its front, absorbs 45.6 by direct transitions. With only the radiative loss of a perfect absorber with that gap, a film's efficiency would be 23.8%.", "Spin–orbit coupling, which is left out, narrows the least direct gap by 0.13 eV, and may move the onsets by as much.", "The remaining notes are on the crystal's structure and ground state.", "At its size, the gap in r²SCAN+rVV10 is typically 20 to 40% too narrow, by our tests, and can be under half the real one."]}, "run_times": {"this_property": ["HSE06 single point with band energies (10 atoms, 80 k-points, bands at 5 k-points): 52 s on 16 vCPUs (Intel Xeon).", "HSE06 single point (10 atoms, 80 k-points): 31 s on 16 vCPUs (Intel Xeon).", "r²SCAN+rVV10 single point with independent-particle optics (10 atoms, 162 k-points, 104 bands, k·p interpolation between the k-points): 2.4 min on 4 vCPUs (Intel Xeon).", "r²SCAN+rVV10 single point with independent-particle optics (10 atoms, 162 k-points, 1 k-point for the optics, 26 empty bands): 38 s on 16 vCPUs (Intel Xeon).", "Together these used 42 vCPU-minutes."]}}